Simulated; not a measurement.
{"formula": "Zn2VO(PO4)2", "space_group": "I4cm", "property": "magnetic ordering temperature, exchange couplings and magnons", "method": {"name": "r²SCAN+U (U = 1 eV on V) fit to collinear orders' energies, with a classical Monte Carlo", "program": "The DFT code and UppASD 6.0.2", "known_error": "On oxides and fluorides with a U it was mostly too low, and came within a quarter of the measured ordering temperature for 7 of 9 in our first test but only 1 of 11 in a second, where it gave 0.1 to 2 times the measured one, and it was far too high for a ferromagnetic iodide."}, "notes": ["These values belong to the calculated collinear order, which may well not be the real one, and another order would have others.", "The couplings are from the energies of collinear orders, with the relaxed crystal held. 12 runs were made, in cells of up to 56 atoms. The k-meshes have 16 to 27 points.", "The model leaves out anisotropy, which can hold a collinear order against a small gain.", "The Curie–Weiss temperature is much rougher than an ordering temperature, and can have the wrong sign where couplings compete.", "A coupling's neighbours are the number of such pairs that an atom of its first site has, on average.", "With the same couplings, quantum spins S would have mean-field and Curie–Weiss temperatures (S + 1)/S times as large as these classical ones.", "With a U the couplings and magnons may still be too strong. Classical spins order too low, which can hide that in the temperature.", "The remaining notes are on the crystal's structure and ground state.", "r²SCAN+U can choose the wrong magnetic order, or give one to a crystal that really has none.", "A U can give moments to a compound with one d electron that really has none, as it does the metal SrVO₃, and VO₂, whose ions really pair."], "caution": "Some of these results are doubtful; see the notes after them.", "structure": {"cell": {"a": 8.912, "c": 9.067}, "sites": [["Zn", "8c", 0.1182, 0.6182, 0], ["V", "4a", 0, 0, 0.1638], ["P", "8c", 0.1937, 0.6937, 0.6446], ["O", "4a", 0, 0, 0.338], ["O", "8c", 0.105, 0.605, 0.5274], ["O", "8c", 0.1493, 0.6493, 0.7969], ["O", "16d", 0.1355, 0.1729, 0.6119]], "relaxed_in": "r²SCAN+U (U = 1 eV on V)", "starting_structure": "a measured one from the Crystallography Open Database"}, "values": {"neel_temperature_K": null, "mean_field_temperature_K": null, "curie_weiss_temperature_K": -4.5, "model_keeps_the_order": false, "magnon_bandwidth_meV": null, "mean_spins_with_what_they_induce_μB": {"V": 1.0}, "chief_couplings": [{"pair": "V–V", "distance_Å": 4.53, "neighbours": 2, "spins": "opposed", "J_meV": 0.02}, {"pair": "V–V", "distance_Å": 6.3, "neighbours": 4, "spins": "opposed", "J_meV": -0.3}, {"pair": "V–V", "distance_Å": 8.91, "neighbours": 4, "spins": "parallel", "J_meV": 0.0}]}, "measured": ["The measured magnetic order is antiferromagnetic, with antiparallel neighbours in the ab plane, parallel along c, down to 1.5 K, by nuclear magnetic resonance, on a polycrystal (Yogi et al., arXiv:1409.3076, 2014).", "The measured Néel temperature is 3.8 K, from the heat capacity, on a polycrystal (Yogi et al., arXiv:1409.3076, 2014).", "A real order can be non-collinear, or repeat over a longer distance than any of the few arrangements that are calculated."], "ground_state": {"method": "r²SCAN+U", "program": "dft", "energy_above_hull_meV_per_atom": 5, "magnetic_order": "antiferromagnetic"}, "notes_on_the_results": {"notes": ["They are fitted to E = −Σ J e·e over pairs of unit vectors, so a positive J favours parallel spins. There are 5 couplings, out to 9.1 Å, which take in those of longer bonds. Of the couplings, 2 are too small to tell from none, and taken as none. The fit misses the energies by 0.00 meV per spin, where those energies span 1.3 meV per spin.", "All of one atom's couplings add up to: V +1.15 meV. In such a sum each counts as positive where it favours this order. In the model, parallel spins lie 1.2 meV per spin above this order, with the structure held.", "Cooled in UppASD, the model ends in another collinear order, 0.05 meV per spin below this order. That gain is 7.8% of the cooled state's energy. In that state the V–V pairs at 4.53 Å that are opposed in this order have a mean cosine of +1.00.", "In a classical Monte Carlo (UppASD) the cooled state orders at 2.9 K, against 4.8 K in mean field. Since that state isn't the collinear order that was calculated, neither of its temperatures is given as a value."]}, "run_times": {"this_property": ["r²SCAN+U single point, 2 runs (28 atoms, 3×3×3 k-mesh, spin-polarised): 31 to 32 s each on 4 vCPUs (AMD EPYC).", "r²SCAN+U single point, 10 runs (56 atoms, spin-polarised): from 26 s (3×3×3 k-mesh) to 2.4 min (18 k-points) on 16 vCPUs, summing to 9.6 min.", "UppASD, classical Heisenberg Monte Carlo temperature scan with the model's ground state (2 spins and 10 couplings per cell, supercells of some thousands of spins): 20 s on 16 vCPUs (AMD EPYC).", "Together these used 2.7 vCPU-hours."]}}